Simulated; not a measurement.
{"formula": "Nb14MoAl", "space_group": "P4/mmm", "property": "plasma frequency and Fermi velocity", "method": {"name": "r²SCAN", "program": "The DFT code and BoltzTraP2 26.3.1", "known_error": "In our tests on 28 metals, its plasma frequencies missed the measured ones by 13% in the median and were mostly too high, most of all in the magnets Fe and FeSn, at 1.7 and 2.6 times the measured."}, "notes": ["BoltzTraP2 interpolated the bands from 1200 irreducible k-points. The sums over the Fermi surface are at 300 K, without spin–orbit coupling. The plasma frequency is Drude's, unscreened. All electrons are taken to have one mean free path λ, which isn't calculated. Correlations that make electrons heavier are left out."], "values": {"plasma_frequency_eV": 5.53, "rms_fermi_velocity_1e5_m_per_s": 4.29, "resistivity_times_mean_free_path_1e-16_ohm_m2": 7.37, "lowest_plasma_frequency_eV": 5.52, "highest_plasma_frequency_eV": 5.56, "resistivity_times_mean_free_path_along_best_axis_1e-16_ohm_m2": 7.01, "resistivity_times_mean_free_path_along_worst_axis_1e-16_ohm_m2": 7.56}, "structure": {"cell": {"a": 6.567, "c": 6.581}, "sites": [["Nb", "1a", 0, 0, 0], ["Nb", "1c", 0.5, 0.5, 0], ["Nb", "2e", 0, 0.5, 0.5], ["Nb", "2f", 0, 0.5, 0], ["Nb", "8r", 0.2457, 0.2457, 0.2517], ["Mo", "1b", 0, 0, 0.5], ["Al", "1d", 0.5, 0.5, 0.5]], "relaxed_in": "r²SCAN", "starting_structure": "a calculated one from the Alexandria database"}, "ground_state": {"method": "r²SCAN", "program": "dft", "energy_above_hull_meV_per_atom": 33, "magnetic_order": "none"}, "notes_on_the_results": {"notes": ["The plasma frequency is 5.52 eV in the ab plane and 5.56 along c, with a root mean square of 5.53. On their own k-mesh, these sums have 1.13 states per eV and atom at the Fermi level.", "The resistivity times λ is 7.56 × 10⁻¹⁶ Ω m² in the ab plane and 7.01 along c, with a harmonic mean of 7.37."]}, "run_times": {"this_property": ["r²SCAN single point with band energies, 10 runs (16 atoms, 150 k-points): from 7 s (bands at 36 k-points) to 70 s (bands at 600 k-points) on 16 vCPUs, summing to 5.1 min.", "BoltzTraP2, band interpolation and Boltzmann transport, 5 runs (16 atoms, 15 bands): from 4 s (196 irreducible k-points) to 14 s (1,200 irreducible k-points) on 4 vCPUs (Intel Xeon), summing to 37 s.", "Together these used 84 vCPU-minutes."]}}